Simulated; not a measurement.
{"formula": "Ho2In", "space_group": "P6_3/mmc", "property": "magnetic moments under pressure", "method": {"name": "r²SCAN, from cells of slightly less and more volume with the shape and atoms relaxed, at 0 K", "program": "our DFT code", "known_error": "In our tests of r²SCAN on three strongly magnetic metals, the net moment's fall with pressure was within 12% of the measured one in two of them, but three times too small in YFe₂, and in 29 crystals whose d ln m/d ln V was 1 or more, another meta-GGA found no magnetic order in half, and typically differed by a factor of two in the rest; none of those tests used our PAW files with 4f in the core."}, "notes": ["The remaining notes are on the crystal's structure and ground state.", "Ho is calculated as trivalent, with its 4f electrons held in the core, so their moment and levels are left out. Its PAW file is pslibrary's, regenerated with an added f projector that was set by agreement with VASP."], "caution": "The crystal's structure or ground state is in some doubt; see the notes after the results.", "structure": {"cell": {"a": 5.334, "c": 6.675}, "sites": [["Ho", "2a", 0, 0, 0], ["Ho", "2c", "1/3", "2/3", 0.25], ["In", "2d", "1/3", "2/3", 0.75]], "relaxed_in": "r²SCAN", "starting_structure": "a measured one from the Crystallography Open Database"}, "values": {"log_moment_slope_with_log_volume": null, "hydrostatic_bulk_modulus_GPa": 58.9}, "ground_state": {"method": "r²SCAN", "program": "our DFT code", "energy_above_hull_meV_per_atom": 0, "magnetic_order_without_4f_moments": "ferromagnetic", "kind_of_order_is_decided_in_this_method": false}, "notes_on_the_results": {"notes": ["With 2% less and more volume (steps of 0.02 in ln V), and the shape and atoms relaxed, in the same magnetic order, the pressure changes by +1.23 and −1.13 GPa, which is a bulk modulus of 58.9 GPa. Each 1% of volume changes a by 0.29% and c by 0.41%.", "The remaining notes are on the crystal's structure and ground state.", "An estimate puts this formula's other structure higher. It rests on a stored DFT result in VASP's r²SCAN, shifted by a fit to the scale of our DFT code's r²SCAN. Only the shift depends on a structure that a learned potential relaxed.", "The magnetic order is undecided, since the lowest states are too close to rank with confidence. DFT often gives a metal weak moments, outside its 4f shells, that the real one lacks, so this one's may not be real.", "Its lanthanide's own metal may have a lower magnetic order or stacking than we have counted, which could raise the energy above the hull slightly."]}, "run_times": {"this_property": ["Our DFT code, r²SCAN relaxation in a fixed cell, 5 runs (6 atoms, 648 k-points, spin-polarised, 1 step): 11 to 20 s each on 16 vCPUs (AMD EPYC), summing to 77 s."]}}